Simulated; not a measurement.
{"formula": "Ag2AlF6", "space_group": "P2_1/c", "property": "magnetic ground state among collinear orders", "method": {"name": "r²SCAN", "program": "dft", "known_error": "On oxides and halides that come out as metals without a U in our tests, it told rightly whether a magnet has a net moment or is an antiferromagnet in 25 of 44, and gave moments to 32 of 38 that have no magnetic order. Its competing phases and elements may have used one too. Put on one zero, their energies agreed within 0.13 meV per atom in nine of ten, but about one magnetic run in fifty ended in another state."}, "notes": ["The moments are spins alone, and a site's is that within a sphere whose radius is about 0.4 of its atom's shortest bond.", "A label such as F1 counts that element's sites, in the structure's order.", "Without a U, r²SCAN can turn an insulating oxide or halide with moments into a metal.", "r²SCAN can give a metal moments that are too large, or that the real one lacks, and can choose the wrong order."], "caution": "Some of these results are doubtful; see the notes after them.", "values": {"magnetic_order": "ferromagnetic", "kind_of_order_is_decided_in_this_method": false, "net_moment_μB_per_formula_unit": 1.0, "magnetisation_T": 0.092, "site_moments_μB": {"Ag": 0.33, "F1": 0.08, "F2": 0.03, "F3": 0.04}, "spin_polarisation_at_fermi_level_percent": -100, "whole_band_gap_of_the_insulating_spin_eV": 3.75, "list_of_orders": [{"order": "parallel spins", "energy_meV_per_magnetic_atom": 0}, {"order": "spins opposed in all of the Ag–Ag pairs at 3.59 Å, all at 3.75 Å, none at 4.21 Å and none at 4.84 Å", "energy_meV_per_magnetic_atom": 1.0}, {"order": "spins opposed in all of the Ag–Ag pairs at 3.59 Å, none at 3.75 Å, none at 4.21 Å and all at 4.84 Å", "energy_meV_per_magnetic_atom": 4.2}, {"order": "spins opposed in none of the Ag–Ag pairs at 3.59 Å, all at 3.75 Å, none at 4.21 Å and all at 4.84 Å", "energy_meV_per_magnetic_atom": 5.5}]}, "structure": {"cell": {"a": 5.518, "b": 5.588, "c": 9.699, "beta": 122.45}, "sites": [["Ag", "4e", 0.3162, 0.0843, 0.7884], ["Al", "2a", 0, 0, 0], ["F", "4e", 0.024, 0.1025, 0.1874], ["F", "4e", 0.2357, 0.7464, 0.6098], ["F", "4e", 0.3113, 0.1766, 0.053]], "relaxed_in": "r²SCAN", "starting_structure": "a calculated one from the Alexandria database"}, "ground_state": {"method": "r²SCAN", "program": "dft", "energy_above_hull_meV_per_atom": 42}, "notes_on_the_results": {"notes": ["By their coarse meshes of k-points, the list's energies can be several meV off.", "The polarisation is averaged over about 0.1 eV, and is negative since it favours the minority spin.", "The magnetic order is undecided, since the lowest states are too close to rank with confidence. One of them has opposed spins and no net moment, and the values are for another.", "This is the lowest state found from 15 collinear starts. The list's distances and energies, per Ag, are from rougher runs with fewer k-points, on the structure relaxed from parallel spins. With the full k-points, and relaxed only where that promised a gain, the best other state lies 1.1 meV per Ag higher. The list leaves out further states, from +13.7 up.", "It is a half-metal, with its gap in the majority spin."]}}